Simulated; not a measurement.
{"formula": "Li3YS3", "space_group": "R-3", "property": "orbital make-up of the electronic states", "method": {"name": "r²SCAN, with Löwdin's projections of the states", "program": "our DFT code", "known_error": "In our tests on 61 crystals, our DFT code and VASP agreed within 0.05 eV on a centre and 1 point on a share nine times in ten, but another choice of orbitals often changes a share by 10 to 60% of itself, and typically moves a centre by 0.1 eV, or by 0.3 for an early metal's d and 0.7 for a metal's p."}, "notes": ["Our DFT code projects the states on free atoms' orbitals, made orthogonal by Löwdin's method, and our own script averages over energy, so counts and shares are approximate.", "A shell's centre is the mean energy of the middle 80% of its filled states, over all its element's atoms, and its marks are the means around their 10% and 90% points. Its count includes its share of the bonds, so a formally empty shell has one too.", "Energies are from the valence-band top, and states are counted down to −17 eV. A shell may have gaps between its marks, so its centre is a mean and needn't be a level. Weight in a distant band can pull a mark far out, and the centre too.", "The shares of the highest filled and the lowest empty state are means over any states that are degenerate with them. Those within 0.3 eV can differ, since a flatter band nearby can outweigh that state.", "The rest of the states lies in shells that aren't named, such as most elements' outer s, or in no orbital, as between the atoms. Most metals' empty p shells aren't projected on, so their neighbours' counts and shares take in part of that weight.", "The d shell of Y is wide enough to take in part of the neighbours' states, so its weight in the filled states can be too high.", "The remaining notes are on the crystal's structure and ground state.", "The gap in r²SCAN is typically 20 to 30% too narrow, by our tests."], "structure": {"cell": {"a": 6.966, "c": 19.305}, "sites": [["Li", "18f", 0.0102, 0.3044, 0.1215], ["Y", "6c", 0, 0, 0.3336], ["S", "18f", 0.0042, 0.3658, 0.9164]], "relaxed_in": "r²SCAN", "starting_structure": "a calculated one from the Alexandria database"}, "values": {"filled_shells": {"Y 4d": {"electrons_per_atom": 1.8, "centre_eV": null, "lower_mark_eV": null, "upper_mark_eV": -1.0}, "S 3p": {"electrons_per_atom": 5.1, "centre_eV": -1.49, "lower_mark_eV": -2.7, "upper_mark_eV": -0.5}}, "shares_within_0.3_eV_of_the_valence_band_top_percent": {"S 3p": 96, "Y 4d": 2, "the rest": 2}, "shares_within_0.3_eV_of_the_conduction_band_bottom_percent": {"Y 4d": 73, "S 3p": 9, "the rest": 17}, "shares_of_the_highest_filled_state_percent": {"S 3p": 99, "the rest": 1}, "shares_of_the_lowest_empty_state_percent": {"Y 4d": 74, "S 3p": 8, "the rest": 19}}, "ground_state": {"method": "r²SCAN", "program": "our DFT code", "energy_above_hull_meV_per_atom": 20, "magnetic_order": "none"}, "notes_on_the_results": {"notes": ["Part of Y 4d lies far down, among the s bands, which pull its lower mark down to −11.2 eV, and can pull its centre too, which comes out at −2.87 eV, so neither is given as a value."]}, "run_times": {"this_property": ["Our DFT code, r²SCAN single point with density of states (14 atoms, 5×5×5 k-mesh, 10×10×10 k-mesh for the density of states): 12 s on 16 vCPUs (AMD EPYC)."]}}